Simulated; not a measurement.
{"formula": "Ni2MnIn", "space_group": "Fm-3m", "property": "relaxed structure and ground state", "method": {"name": "optB88-vdW", "program": "VASP 6.6.1", "in_general": "The crystal is relaxed with density functional theory in VASP, a plane-wave PAW code, using optB88-vdW, a nonlocal van der Waals functional, with spin. DFT starts from a learned potential's guess (PET-MAD or PET-OMat) where that lies near the starting structure, and from the starting structure too where the guess goes far. A few collinear magnetic orders are tried wherever a moment survives, and the relaxation keeps the starting symmetry unless such an order lowers it. All this is at 0 K, for perfectly ordered crystals, without zero-point energy, spin–orbit coupling or a Hubbard U. VASP gives the energies, forces and stresses, and our own optimiser moves the atoms and the cell, with the stress corrected for the finite cutoff.", "caveats": ["This functional's exchange is a GGA's, which makes a magnetic insulator's gap far too narrow, or closes it. In our test rev-vdW-DF2 gave NiCl₂ 1.0 eV, where HSE06 gave 4.2."]}, "notes": ["This functional's exchange is a GGA's, which makes a magnetic insulator's gap far too narrow, or closes it. In our test rev-vdW-DF2 gave NiCl₂ 1.0 eV, where HSE06 gave 4.2."], "structure": {"cell": {"a": 6.045}, "sites": [["Ni", "8c", 0.25, 0.25, 0.25], ["Mn", "4a", 0, 0, 0], ["In", "4b", 0.5, 0.5, 0.5]], "relaxed_in": "optB88-vdW", "starting_structure": "a measured one from the Crystallography Open Database", "before_relaxation": {"space_group": "Fm-3m", "cell": {"a": 6.075}, "sites": [["Ni", "8c", 0.25, 0.25, 0.25], ["Mn", "4a", 0, 0, 0], ["In", "4b", 0.5, 0.5, 0.5]]}}, "values": {"volume_Å3_per_atom": 13.8, "density_g_per_cm3": 8.63, "formation_energy_eV_per_atom": -0.076, "band_gap_eV": 0.0, "magnetic_order": "ferromagnetic", "net_spin_moment_μB_per_formula_unit": 4.16, "largest_atomic_spin_moment_μB": 3.5}, "measured": ["Measured at an unlisted temperature: a = 6.075 Å (Buschow et al., Journal of Magnetism and Magnetic Materials 38, 1, 1983; COD 1537968). The relaxed volume is 1.5% smaller."], "notes_on_the_results": {"notes": ["Relaxed Ni₂MnIn: space group Fm-3m, 4 atoms in the primitive cell, 13.80 Å³ per atom, 8.63 g/cm³", "Neighbours: Ni has 4 In at 2.62 Å, 4 Mn at 2.62 Å and 6 Ni at 3.02 Å. Mn has 8 Ni at 2.62 Å and 6 In at 3.02 Å. In has 8 Ni at 2.62 Å and 6 Mn at 3.02 Å.", "Formation energy: −0.076 eV per atom, from ferromagnetic fcc Ni (space group Fm-3m), antiferromagnetic γ-Mn (space group I4/mmm, not its usual form) and tetragonal In (space group I4/mmm).", "Magnetism: ferromagnetic, with a net moment of 4.16 μB per formula unit (μ₀M = 0.878 T). The moments within atomic spheres, whose radii are about 0.4 of each atom's shortest bond and so grow with it, are Ni 0.32, Mn 3.50 μB.", "This is the lowest state found from six collinear starts. On the structure relaxed from parallel spins, rougher runs with fewer k-points give the states these energies in meV per Mn, by the share of Mn–Mn pairs that are opposed: parallel, 0; 1/4 at 4.28 Å and half at 6.05 Å, +40; 2/3 at 4.28 Å and 1/3 at 6.05 Å, +44; half at 4.28 Å and all at 6.05 Å, +47. With each relaxed and with the full k-points, the best other state of short period lies 51 meV per Mn higher. An order that turns over less often, as with two layers up and two down, or unevenly, as with one spin in four, lies closer to parallel spins, at +40 meV per Mn in the rougher runs, but isn't counted as the best other state. The list leaves out further states, from +55 up.", "Band gap (optB88-vdW): none, so it is a metal. The density of states at the Fermi level, averaged over about 0.1 eV, is 0.65 per eV per atom. Its spin polarisation is 30%, in favour of the minority spin."]}, "run_times": {"this_calculation": ["VASP, optB88-vdW single point, 7 runs (spin-polarised): from 28 s (4 atoms, 5×5×5 k-mesh, light settings) to 3.0 min (8 atoms, 500 k-points) on 16 vCPUs, summing to 9.2 min.", "VASP, optB88-vdW single point, 2 runs (16 atoms, 128 k-points, spin-polarised, light settings): 3.9 min each on 32 vCPUs.", "The learned potential PET-OMat, finite-difference Hessian to precondition DFT's relaxation, 3 runs: from 8 s to 9 s (both of those: 4 atoms) on 4 vCPUs (Intel Xeon), summing to 25 s.", "VASP, optB88-vdW relaxation, 3 runs (spin-polarised, 3 steps): from 1.8 min (4 atoms, 7×7×7 k-mesh) to 11 min (8 atoms, 500 k-points) on 16 vCPUs, summing to 16 min.", "VASP, optB88-vdW single point with band energies (4 atoms, 2,000 k-points, bands at 72 k-points, spin-polarised): 82 s on 16 vCPUs (AMD EPYC).", "Together these used 11 vCPU-hours."]}}